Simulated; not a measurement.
{"formula": "Nb9VO25", "space_group": "I-4", "property": "point defect", "of": {"defect": "O vacancy", "site": ["O", "8g", 0.1764, 0.783, 0.0076]}, "method": {"name": "DD-RSH-CAM supercell at one k-point, with the atoms held where r²SCAN left them after a search in PBEsol, and corrected for its size", "program": "VASP 6.6.1, with our DFT code for the band gap and the permittivities, and pydefect 0.10.1 for the correction", "known_error": "Seven anion vacancies' levels were 0.2 eV from measured ones on average."}, "notes": ["A shallow level's depth isn't the hybrid's own, since the model takes its mass and permittivity from the study in r²SCAN.", "The remaining notes are on the crystal's structure and ground state.", "In our tests on thirteen oxides of pentavalent V, the gap in r²SCAN was from 13% narrower than the measured one to 30% wider, and more often wider."], "caution": "Some of these results are doubtful; see the notes after them.", "values": {"host_band_gap_eV": 4.52, "stable_charges": [2, 1, 0], "further_charges_may_be_stable": true, "transition_levels": [{"charges": "+2/+1", "above_valence_band_eV": 4.52, "below_conduction_band_eV": 0.0, "kind": "shallow donor"}, {"charges": "+1/0", "above_valence_band_eV": 4.52, "below_conduction_band_eV": 0.0, "kind": "shallow donor"}]}, "structure": {"cell": {"a": 15.79, "c": 3.818}, "sites": [["Nb", "2a", 0, 0, 0], ["Nb", "8g", 0.106, 0.2183, 0.0002], ["Nb", "8g", 0.1161, 0.6752, 0.992], ["V", "2c", 0, 0.5, 0.25], ["O", "2b", 0, 0, 0.5], ["O", "8g", 0.012, 0.7204, 0.9924], ["O", "8g", 0.0515, 0.116, 0.0013], ["O", "8g", 0.055, 0.4271, 0.4894], ["O", "8g", 0.112, 0.2513, 0.4979], ["O", "8g", 0.1473, 0.6584, 0.5012], ["O", "8g", 0.1764, 0.783, 0.0076]], "relaxed_in": "r²SCAN", "starting_structure": "a calculated one from the Materials Project"}, "ground_state": {"method": "r²SCAN", "program": "our DFT code", "energy_above_hull_meV_per_atom": 0, "magnetic_order": "none"}, "notes_on_the_results": {"notes": ["By its imaginary polar vibration the perfect crystal would distort at 0 K, and these numbers are for the undistorted form.", "Charges from +2 to 0 were calculated, in a supercell of 105 atoms whose images lie 11.5 Å apart. There, at one mean-value k-point, away from Γ, VASP relaxed eight defect structures with PBEsol, and then, with r²SCAN, the best at each charge that the defect held. A relaxation stops, often at its first step in the second functional, once it is predicted to gain under 4 meV more in the first or 8 meV in the second, and that gain is counted. One that runs out of steps may have up to 50 meV left. The size correction (after Kumagai and Oba) uses a static permittivity taken as 75 to over 200 by axis. In our DFT code's perturbation theory with r²SCAN a polar vibration is imaginary, at 137i cm⁻¹, so the crystal has no static permittivity of its own, and that vibration is taken as real and very soft. Of three sites it is on the one that is lowest at a charge of +2, by 0.17 and 0.27 eV in PBEsol. Its other charges were started only there, and on another site its levels may differ. Of the seven sites that O has, only three were calculated.", "VASP then ran DD-RSH-CAM on two of the defect's structures and on the perfect cell, with the atoms held. Those are the states that were stable in r²SCAN or might become so, and the hybrid hasn't tested any other charge. The valence-band top is the perfect cell's highest level, moved by r²SCAN's step from its k-point to the true top, and the gap of 4.5 eV is DD-RSH-CAM's by our DFT code. DD-RSH-CAM's share of exact exchange falls from 100% at short range to 19% at long range, which is the inverse of the crystal's electronic permittivity, and is half way between at 0.4 Å. Where a band edge is made of d levels whose shell isn't full, DD-RSH-CAM's gap can be far too wide: by 1 to 3 eV in the monoxides from MnO to NiO (Liu et al., 2020, J. Phys.: Condens. Matter 32, 015502). In our tests it is 0.7 eV too wide in TiO₂, whose shell is empty, and in LiCoO₂, whose cobalt has no moment, it is 6.5 eV where HSE06 gives 4.2.", "As the Fermi level rises through the gap, the defect's charge goes from +2 to +1, then 0. (+2/+1) is shallow: no deeper state of its electron was found, and a hydrogen-like model with a calculated band mass of 1.4 free-electron masses binds it by under 0.01 eV. (+1/0) is shallow: no deeper state of its electron was found, and a hydrogen-like model with a calculated band mass of 1.4 free-electron masses binds it by under 0.01 eV. No negative state was found to be stable in the gap.", "Counting from the valence-band top, the study from r²SCAN's energies, in HSE06's gap of 3.5 eV, has (+2/+1) shallow, under 0.01 eV from the conduction-band bottom by a hydrogen-like model; (+1/0) shallow, under 0.01 eV from the conduction-band bottom by a hydrogen-like model.", "At a charge of +2, its 2 nearest Nb (at first 1.87 to 1.95 Å away) move about 0.35 Å outwards.", "In DD-RSH-CAM some of the charge is in a band at a charge of +1, so that state is left out.", "At a charge of +2, DD-RSH-CAM leaves a force of 0.7 eV/Å, net of any in the perfect cell, on an atom, so that state might gain up to some tenths of an eV by relaxing.", "No run was made at a negative charge, since the search stops where PBEsol shows no level of the defect's own for more electrons, so such a state isn't ruled out.", "These further numbers aren't settled. A state at a charge of +1 isn't counted, since some of the charge is in a band. If it is counted, then by DD-RSH-CAM's own states, at +2 and +1, (+2/+1) lies 0.32 eV below the conduction-band bottom. The energy of so spread an electron depends on the cell. At its one k-point, the perfect crystal's lowest empty level lies 0.00 eV above the conduction-band bottom, and the electron gains up to 0.30 eV by exchange with itself."]}, "run_times": {"this_property": ["Our DFT code, r²SCAN DFPT permittivity and Born charges with their ground state (35 atoms, 40 k-points, further k-points of its own for the field's response): 47 s on 16 vCPUs (AMD EPYC).", "Our DFT code, RPA@r²SCAN dielectric matrix at one q-point with its ground state (35 atoms, 3 k-points, 1,986 empty bands, 150 eV screening cutoff): 2.2 min on 16 vCPUs (AMD EPYC).", "Our DFT code, DD-RSH-CAM single point (35 atoms, 24 k-points): 4.7 min on 16 vCPUs (AMD EPYC).", "Our DFT code, DD-RSH-CAM's screened stand-in single point with band energies (35 atoms, 24 k-points, bands at 3 k-points): 5.4 min on 16 vCPUs (AMD EPYC).", "Our DFT code, r²SCAN single point (35 atoms, 24 k-points): 31 s on 4 vCPUs (Intel Xeon Platinum 8488C).", "Our DFT code, HSE06 single point with band energies (35 atoms, 24 k-points, bands at 3 k-points): 3.6 min on 16 vCPUs (AMD EPYC).", "Our DFT code, r²SCAN single point with band energies (35 atoms, 40 k-points, bands at 4 k-points): 66 s on 4 vCPUs (Intel Xeon Platinum 8488C).", "Our DFT code, r²SCAN DFPT Γ-point phonons, permittivity and Born charges with their ground state (35 atoms, 40 k-points, further k-points of its own for the field's response): 2.5 min on 16 vCPUs (AMD EPYC).", "pydefect, finite-size charge corrections, 9 runs: 2 to 3 s each on 4 vCPUs, summing to 22 s.", "Its runs, timed or not, include those on the perfect crystal, and the semilocal search for the defect's structures."]}}